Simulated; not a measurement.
{"formula": "LiMnPO4", "space_group": "Pnma", "property": "the electronic and static permittivities, Born charges and optical vibrations at Γ", "method": {"name": "the dielectric response, starting from the crystal as relaxed in HSEsol", "program": "our DFT code", "run_in": "HSEsol", "as_run": ["Our DFT code calculated the response to a field and the vibrations at Γ by perturbation theory in HSEsol, for the relaxed crystal, in its magnetic order. The force constants come from a coarser k-mesh than usual, on which soft polar vibrations come out too soft."], "by_quantity": ["birefringence: HSEsol, of the electrons alone, at long wavelengths; in size", "refractive index: HSEsol, of the electrons alone, at long wavelengths"], "in_general": "Perturbation theory gives the electronic permittivity and, except in most magnets, the Born charges. Where it can't take the ground state's functional, another stands in. Harmonic vibrations give the ions' part. Against measurements, r²SCAN's electronic permittivity was typically 5% off (HSE06's 2%), at worst 31% high or 66% low, and the top frequency 3%. Across 120 crystals, r²SCAN's static permittivity was typically 4% off below 20, and 21% above. Our DFT code gives the electrons' response and force constants. A repeat uses VASP. Our own scripts take slopes where runs give only forces or Berry phases, impose symmetry and sum rules, find the modes, and apply Gonze and Lee's formulas."}, "caution": "Some of these results are doubtful; see the notes after them.", "values": {"electronic_permittivity": 2.84, "static_permittivity": 9.2, "refractive_index": 1.686, "birefringence": 0.016, "lowest_optical_vibration_at_Γ_in_cm⁻¹": 89, "highest_vibration_at_Γ_without_the_longitudinal_shift_in_cm⁻¹": 1164, "highest_vibration_at_Γ_with_the_longitudinal_shift_in_cm⁻¹": 1197}, "structure": {"cell": {"a": 10.35, "b": 6.044, "c": 4.692}, "sites": [["Li", "4a", 0, 0, 0], ["Mn", "4c", 0.2195, 0.25, 0.473], ["P", "4c", 0.4084, 0.25, 0.9111], ["O", "4c", 0.0457, 0.25, 0.712], ["O", "4c", 0.4048, 0.25, 0.2343], ["O", "8d", 0.1614, 0.5481, 0.2786]], "relaxed_in": "HSEsol", "starting_structure": "a measured one from the Crystallography Open Database"}, "notes_on_the_results": {"notes": ["Our DFT code calculated the response to a field and the vibrations at Γ by perturbation theory in HSEsol, for the relaxed crystal, in its magnetic order. The force constants come from a coarser k-mesh than usual, on which soft polar vibrations come out too soft.", "Electronic permittivity ε∞, with the ions held: 2.87 along a, 2.84 along b and 2.81 along c, with a mean of 2.84. Well below the gap and above the vibrations, the mean gives a refractive index of 1.686, and the birefringence is 0.016.", "Born charges in e, as means over directions: Li +1.12 (principal values +0.83, +1.17 and +1.34), Mn +2.41 (principal values +2.13, +2.51 and +2.60), P +3.38, O1 −1.71 (principal values −2.45, −1.40 and −1.27), O2 −1.67 (principal values −2.45, −1.37 and −1.20), O3 −1.76 (principal values −2.43, −1.67 and −1.18).", "Static permittivity, with the ions free and the cell held: 9.28 along a, 10.0 along b and 8.30 along c, with a mean of 9.19. Of the 6.35 that the ions add to the mean, 1.31 comes from the vibration at 236 cm⁻¹ (kinetic energy 33% Mn, 32% Li and 26% O), 1.26 from that at 138 cm⁻¹ (73% Li and 20% O) and 0.70 from that at 226 cm⁻¹ (49% O, 27% Li and 18% Mn). The lowest vibration that adds 0.1 or more is at 131 cm⁻¹ (52% O, 27% P and 17% Li), and adds 0.24. The polar vibrations' mean frequency, weighted by what each adds and taken over inverse squares, is 206 cm⁻¹.", "Optical vibrations at Γ, without the longitudinal shift, run from 89 to 1164 cm⁻¹, and number 81. The lowest one's kinetic energy is 44% O, 25% P and 23% Mn, and the highest one's 56% O and 43% P. With the field that a long polar wave brings, the highest frequency in any direction is 1197 cm⁻¹."]}, "run_times": {"this_calculation": ["Our DFT code, HSEsol DFPT Γ-point phonons with their ground state (28 atoms, 18 k-points, spin-polarised): 67 min on 32 vCPUs (Intel Xeon).", "Our DFT code, HSEsol single point (28 atoms, 12 k-points, spin-polarised): 3.2 min on 16 vCPUs (AMD EPYC).", "Our DFT code, HSEsol DFPT permittivity and Born charges with their ground state (28 atoms, 12 k-points, spin-polarised): 5.4 min on 32 vCPUs (AMD EPYC).", "Together these used 39 vCPU-hours."]}}